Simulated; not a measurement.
{"formula": "Ba2Ca2As2O", "space_group": "I4/mmm", "property": "dielectric response", "method": {"name": "r²SCAN perturbation theory for the field, and r²SCAN+rVV10 finite displacements for the vibrations, at 0 K", "program": "dft", "known_error": "In our tests against measurements, in r²SCAN, electronic permittivities of main-group and closed-shell compounds were typically 4% too high (65 crystals), and static ones from 20 to 40 were 16% off (20, mostly measured at room temperature)."}, "notes": ["In our tests on crystals that have gaps under 1.5 eV and no Pb or Bi, the electronic permittivity was up to 40% off.", "The indices and the reflectance, at normal incidence, hold well below the gap and above the vibrations, and the polarisability is by Clausius and Mossotti's relation. A single permittivity is a mean over directions, and the single index and the reflectance follow from the mean electronic permittivity. The principal indices are listed lowest first, and the birefringence is their spread.", "Tensors have x along a and y in the plane of a and b, and a Born tensor is that of the atom at its site's listed position, with a row for each direction of the field.", "The listed frequencies are harmonic, at Γ and transverse, with each degenerate set given once. Stability away from Γ wasn't calculated."], "caution": "Some of these results are doubtful; see the notes after them.", "structure": {"cell": {"a": 4.692, "c": 16.899}, "sites": [["Ba", "4e", 0, 0, 0.1691], ["Ca", "4c", 0, 0.5, 0], ["As", "4e", 0, 0, 0.375], ["O", "2a", 0, 0, 0]], "relaxed_in": "r²SCAN+rVV10", "starting_structure": "a calculated one, made by putting other elements into a structure from the Materials Project or the Crystallography Open Database and relaxing it with the learned potential PET-OMat"}, "values": {"static_permittivity": 20.3, "electronic_permittivity": 7.45, "ionic_permittivity": 12.9, "refractive_index": 2.73, "principal_refractive_indices": [2.553, 2.813, 2.813], "birefringence": 0.26, "reflectance_below_the_gap": 0.215, "electronic_polarisability_Å3_per_formula_unit": 30.3, "static_permittivity_tensor": [[20.9, 0, 0], [0, 20.9, 0], [0, 0, 19.1]], "electronic_permittivity_tensor": [[7.91, 0, 0], [0, 7.91, 0], [0, 0, 6.52]], "born_charges_e": [{"site": "Ba", "mean": 2.63, "tensor": [[2.76, 0, 0], [0, 2.76, 0], [0, 0, 2.36]]}, {"site": "Ca", "mean": 2.27, "tensor": [[2.7, 0, 0], [0, 2.02, 0], [0, 0, 2.08]]}, {"site": "As", "mean": -3.36, "tensor": [[-3.53, 0, 0], [0, -3.53, 0], [0, 0, -3.02]]}, {"site": "O", "mean": -3.07, "tensor": [[-3.18, 0, 0], [0, -3.18, 0], [0, 0, -2.85]]}], "infrared_active_frequencies_cm-1": [92, 103, 136, 171, 244, 298, 335], "permittivity_that_each_adds": [3.13, 3.54, 4.24, 0.04, 0.19, 0.6, 1.1], "other_optical_frequencies_cm-1": [69, 100, 118, 145, 150], "highest_polar_longitudinal_frequency_cm-1": 375}, "ground_state": {"method": "r²SCAN+rVV10", "program": "dft", "energy_above_hull_meV_per_atom": 0, "magnetic_order": "none"}, "notes_on_the_results": {"notes": ["The least direct gap is only 0.76 eV in r²SCAN+rVV10, whose gaps are usually too narrow, so the electronic permittivity and the figures that grow with it may be too large. In our tests r²SCAN's ε∞ was 7% above measurement in GaAs, but 29% in Cu₂O, whose band edge has d states.", "Of the 12.9 that the ions add to the mean permittivity, 4.24 comes from the vibration at 136 cm⁻¹ (kinetic energy 54% Ca and 44% As), 3.54 from that at 103 cm⁻¹ (50% As and 42% Ba) and 3.13 from that at 92 cm⁻¹ (46% Ba, 27% As and 24% Ca). The polar vibrations' mean frequency, weighted by what each adds and taken over inverse squares, is 116 cm⁻¹.", "The lowest optical vibration's kinetic energy is 78% Ba and 22% As, and the highest one's 84% O and 16% Ca.", "The structure's symmetry forbids piezoelectricity.", "The remaining notes are on the crystal's structure and ground state.", "At its size, the gap in r²SCAN+rVV10 is typically 20 to 40% too narrow, by our tests, and can be under half the real one."]}, "run_times": {"this_property": ["r²SCAN+rVV10 finite-difference Γ-point phonons with their ground state (7 atoms, 243 k-points): 47 s on 16 vCPUs (AMD EPYC).", "r²SCAN DFPT permittivity and Born charges with their ground state (7 atoms, 243 k-points, 576-point k-mesh for the density and further k-points of its own for the field's response): 33 s on 16 vCPUs (AMD EPYC).", "Together these used 21 vCPU-minutes."]}}